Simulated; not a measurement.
{"formula": "Sr3ScIrO6", "space_group": "R-3c", "property": "Mössbauer parameters", "of": {"nucleus": "193Ir"}, "method": {"name": "r²SCAN", "program": "dft", "known_error": "These runs use's own PAW data, which differ from the ground state's."}, "notes": ["Spin–orbit coupling is left out, which can move the gradients at and beside Ir. In our tests it moved some heavy elements' by next to nothing, and Bi's in Bi₂Se₃ by over half.", "The remaining notes are on the crystal's structure and ground state.", "In our tests on compounds of Rh, Ir, Pd, Pt or Au with oxygen or a halogen, the gap in r²SCAN was typically 30 to 50% narrower than HSE06's, which may itself be too wide.", "With spin–orbit coupling a gap in r²SCAN is usually too narrow, so it needn't be nearer the real one than the gap without."], "structure": {"cell": {"a": 9.674, "c": 11.141}, "sites": [["Sr", "18e", 0.3692, 0, 0.25], ["Sc", "6a", 0, 0, 0.25], ["Ir", "6b", 0, 0, 0], ["O", "36f", 0.0198, 0.1731, 0.3799]], "relaxed_in": "r²SCAN", "starting_structure": "a guess, made by putting other elements into another crystal's structure, and relaxing or resizing it with learned potentials"}, "values": {"sites": {"Ir": {"isomer_shift_mm_per_s": -1.54, "quadrupole_splitting_mm_per_s": 0.71, "Vzz_1e21_V_per_m2": 4.58, "asymmetry": 0, "Vzz_axis": "along c"}}}, "ground_state": {"method": "r²SCAN", "program": "dft", "energy_above_hull_meV_per_atom": 0, "magnetic_order": "none"}, "notes_on_the_results": {"notes": ["The parameters are for atoms at rest. Velocities are for the γ ray of 73 keV. The splitting has the sign of eQVzz, for the ground level's tabulated quadrupole moment Q of +751 mb (Stone, IAEA, INDC(NDS)-0833, 2021).", "By Löwdin's projections in the DFT code, Ir's d orbitals hold 7.36 electrons, and dxy + dx²−y² − (dxz + dyz)/2 − dz² is +0.25, with z along the axis of Vzz. These counts move charge from anions to cations, so they compare only between sites with like neighbours, and to about 0.03 electron. A positive imbalance makes Vzz more positive, but uneven p orbitals, which aren't counted, often outweigh it.", "The isomer shift is against Ir metal, from the density at the nucleus by a straight line that is fitted to the measured shifts of 7 sites. So few sites make the known error itself unsure, and five of them are complex ions, which we calculated in salts of our own choice."]}, "run_times": {"this_property": ["r²SCAN single point with electric field gradients (22 atoms, 128 k-points): 28 s on 4 vCPUs (Intel Xeon).", "r²SCAN single point (22 atoms, 128 k-points): 33 s on 4 vCPUs (AMD EPYC).", "Together these used 4.1 vCPU-minutes."]}}